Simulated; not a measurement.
{"fragment": "SiFI3", "formula": "SiFI3", "face": "Mo₃Si(110)", "about": "Part of a network of reactions for the thermal atomic layer deposition of Mo3Si on itself. The slab was cut from the crystal at rev-vdW-DF2's lattice (a = 4.891 Å), and is 6.7 Å thick, with its lowest 44% of atoms held and Si outermost. In rev-vdW-DF2 it had the lowest surface energy of 15 endings of 5 low-index faces that aren't polar, each in its smallest cell, at chemical potentials midway between those of the film's equilibria with its two neighbouring solids. In rev-vdW-DF2's tests of this slab with Cl, CO and an adatom, a finer k-mesh than the energies' moved an energy of adsorption by up to 0.008 eV (0.5%), a wider cell (where the site was the same) by 0.005 eV (0.3%), and more held layers by 0.05 eV (3.1%), where the percentages are of those energies' mean size.", "method": "Plane-wave PAW DFT. rev-vdW-DF2 made the structures and vibrations, from starts that learned potentials proposed, and r²SCAN+rVV10, optB88-vdW and RPBE are single points on those structures. optB88-vdW is close kin to rev-vdW-DF2, so their agreement shows little, and RPBE has no dispersion, so it binds large fragments too weakly. A star marks what is adsorbed. Each fragment is alone in its cell on a clean face, where a film that grows is crowded and rough. Energies are electronic, with no zero-point energy unless they say so. The slab is Mo48Si24, with its lowest 32 atoms held, in a cell of 1.35 nm² by 25 Å, with a dipole correction. Its k-mesh is 2×2 shifted for structures and 3×3 shifted for energies, which are extrapolated from a Gaussian smearing of 0.2 eV. Each energy had a search for lower electronic states. rev-vdW-DF2's also tested for a magnet, and the other methods have spin only where it found one. Free molecules and solids were relaxed in rev-vdW-DF2 too, in cells and meshes of their own, and each method has one cutoff for them and the slab. Atoms count as bonded within 1.22 times the sum of their covalent radii plus 0.1 Å, and hollows of different stacking aren't told apart. Wavenumbers are with the slab held still, so by the reduced mass the stretch of a bond to one of its atoms is too low, by up to about half where that atom is much the lighter.", "search": "The learned potential PET-MAD relaxed 112 starts, which were made by bringing the free molecule down onto the face, and as that could put its centre on the slab, 72 more that were docked. It then tried 96 changes to the lowest. Another learned potential relaxed 144 more starts. DFT relaxed 3 of the proposed structures.", "known_errors": ["Against 9 binding energies of H, O and small molecules on Ru, Rh and Ir, derived from measurements, the mean absolute error was 0.33 eV (29% of the mean size) in rev-vdW-DF2, 0.49 (43%) in r²SCAN+rVV10, 0.33 (29%) in optB88-vdW and 0.29 (25%) in RPBE. In rev-vdW-DF2, all of them were too strong. RPBE's error is mostly that of NH₃ and two alkanes, which it binds too weakly or not at all. In rev-vdW-DF2, 7 differences between them of over 0.2 eV (0.61 on average) were 25% off, and 100% had the right sign. So rev-vdW-DF2 missed our pass mark (0.2 eV and 25%, with differences under 50% off and 85% right in sign). Trends between faces are barely tested. No measured case had a halogen, a precursor or a large ligand, or was on Mo or a compound.", "A random 75 early fragments were searched again, about three times as hard and from another seed. In rev-vdW-DF2 that found a state over 0.1 eV lower (3% of a mean formation energy) in 6 of them, by at most 0.8 eV. The larger ones among them had had about 50 to 65 starts on PET-MAD, where later ones have 112."], "first_starts_that_became_something_else_on_PET-MAD": {"SiFI2* + I*": 3}, "adsorption_energy_eV": {"reaction": "SiFI3(g) → SiFI3*", "rev-vdW-DF2": -2.36, "r²SCAN+rVV10": -2.28, "optB88-vdW": -2.35, "RPBE": -0.79, "range": "1.57 eV, 81% of their mean size (0.08 eV without RPBE)", "signs": "agree"}, "formation_energy_eV": {"reaction": "HF(g) + SiH4(g) + 3 HI(g) → SiFI3* + 4 H2(g)", "rev-vdW-DF2": -5.53, "r²SCAN+rVV10": -5.6, "optB88-vdW": -5.63, "RPBE": -3.6, "range": "2.03 eV, 40% of their mean size (0.10 eV without RPBE)", "signs": "agree"}, "desorption": {"about": "Whole, by detailed balance with an ideal gas, assuming that every collision sticks with no barrier, on 15 sites a nm². It may react sooner. The adsorbate's atoms vibrate harmonically on a rigid slab, with imaginary modes and those under 50 cm⁻¹ raised to that, which understates the entropy of what is loosely bound.", "°C": [200, 300, 400], "rev-vdW-DF2_zero_point_change_on_adsorbing_eV": -0.01, "free_energy_of_adsorption_at_10_Pa_eV": {"rev-vdW-DF2": [-1.0, -0.73, -0.46], "r²SCAN+rVV10": [-0.92, -0.65, -0.38], "optB88-vdW": [-0.99, -0.72, -0.45], "RPBE": [0.58, 0.85, 1.11]}, "log10_rate_constant_per_s": {"rev-vdW-DF2": [-7.1, -2.9, 0.1], "r²SCAN+rVV10": [-6.2, -2.1, 0.7], "optB88-vdW": [-7.0, -2.8, 0.1], "RPBE": [9.7, 11.0, 11.9], "range": [16.8, 13.9, 11.8], "range_without_RPBE": [0.9, 0.8, 0.6]}}, "in_rev-vdW-DF2": {"bonded": "Si to 1 Si; I to 1 Mo (×3)", "bonds_to_the_slab_Å": {"Si2–Si(s)": [2.46], "I3–Mo(s)": [2.87], "I4–Mo(s)": [2.87], "I5–Mo(s)": [2.94]}, "own_bonds_Å": {"F1–Si2": 1.62, "Si2–I3": 2.74, "Si2–I4": 2.74, "Si2–I5": 2.62}, "bader_charge_e": -0.57, "bader_charges_e": {"F1": -0.86, "Si2": 1.33, "I3": -0.35, "I4": -0.35, "I5": -0.34}, "work_function_eV": {"clean": 4.7, "with_it": 4.94}, "d_band_centre_of_the_bonded_atoms_when_clean_eV": -0.28, "largest_move_of_a_slab_atom_Å": 0.14, "wavenumbers_cm-1": "38 38 54 57 76 88 96 98 104 111 169 184 226 297 792", "poses_and_their_eV_above_it_on_the_structures_mesh": [["Si to 1 Si; I to 1 Mo (×3)", 0.0], ["Si to 1 Si; I to 1 Mo (×3)", 0.08]], "structure_Å": "F1 0.00 0.00 4.04; Si2 -0.27 -0.38 2.48; I3 2.10 -1.75 2.29; I4 -2.36 1.39 2.30; I5 -1.78 -2.52 2.45; Si(s) -0.04 -0.06 0.05; Mo(s) 1.62 -2.02 -0.52; Mo(s) -2.44 0.86 -0.52; Mo(s) -1.61 -2.28 -0.47"}, "doubts": ["Some of these results are doubtful; see the notes after them."], "notes_on_the_results": {"doubts": ["In DFT 1 of its 3 starts didn't stay whole, and the lowest of those became SiFI2* + I*, so this minimum may be a high and short-lived one, whose energy is no guide to how strongly the face binds it."]}, "run_times": ["a search for a fragment's poses with the learned potential PET-MAD (77 atoms): 806 s on 16 vCPUs (AMD EPYC).", "relaxations with a learned potential, and not DFT (77 atoms): 43 s on one shared H100.", "rev-vdW-DF2 relaxation of a slab, 4 runs (72 to 77 atoms): 31 to 526 s each on 16 vCPUs (AMD EPYC, Intel Xeon).", "rev-vdW-DF2 single point on a slab, with a search for lower electronic states, 3 runs (72 to 77 atoms): 15 to 765 s each on 16 vCPUs (AMD EPYC, Intel Xeon).", "r²SCAN+rVV10 single point on a slab, with a search for lower electronic states, 2 runs (72 to 77 atoms): 108 to 297 s each on 16 vCPUs (AMD EPYC, Intel Xeon).", "optB88-vdW single point on a slab, with a search for lower electronic states, 2 runs (72 to 77 atoms): 43 to 57 s each on 16 vCPUs (AMD EPYC).", "RPBE single point on a slab, with a search for lower electronic states, 2 runs (72 to 77 atoms): 35 to 39 s each on 16 vCPUs (AMD EPYC).", "rev-vdW-DF2 force constants of an adsorbate by finite differences in the DFT code (77 atoms): 393 s on 16 vCPUs (AMD EPYC)."]}